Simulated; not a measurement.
{"formula": "Sr3Rh4Si4", "space_group": "I-43m", "property": "plasma frequency and Fermi velocity", "method": {"name": "r²SCAN", "program": "The DFT code and BoltzTraP2 26.3.1", "known_error": "In our tests on 28 metals, its plasma frequencies missed the measured ones by 13% in the median and were mostly too high, most of all in the magnets Fe and FeSn, at 1.7 and 2.6 times the measured."}, "notes": ["BoltzTraP2 interpolated the bands from 104 irreducible k-points. The sums over the Fermi surface are at 300 K, without spin–orbit coupling. The plasma frequency is Drude's, unscreened. All electrons are taken to have one mean free path λ, which isn't calculated. Correlations that make electrons heavier are left out."], "values": {"plasma_frequency_eV": 2.14, "rms_fermi_velocity_1e5_m_per_s": 2.92, "resistivity_times_mean_free_path_1e-16_ohm_m2": 34.4}, "structure": {"cell": {"a": 7.562}, "sites": [["Sr", "6b", 0, 0.5, 0.5], ["Rh", "8c", 0.1374, 0.1374, 0.1374], ["Si", "8c", 0.3177, 0.3177, 0.3177]], "relaxed_in": "r²SCAN", "starting_structure": "a calculated one from the Alexandria database"}, "ground_state": {"method": "r²SCAN", "program": "dft", "energy_above_hull_meV_per_atom": 43, "magnetic_order": "none"}, "notes_on_the_results": {"notes": ["On their own k-mesh, these sums have 0.40 states per eV and atom at the Fermi level."]}, "run_times": {"this_property": ["r²SCAN single point with band energies, 2 runs (11 atoms, 6×6×6 k-mesh): 13 s (bands at 20 k-points) and 23 s (bands at 47 k-points) on 4 vCPUs (AMD EPYC).", "r²SCAN single point with band energies, 3 runs (11 atoms, 6×6×6 k-mesh): from 13 s (bands at 104 k-points) to 30 s (bands at 320 k-points) on 16 vCPUs (AMD EPYC), summing to 72 s.", "BoltzTraP2, band interpolation and Boltzmann transport, 3 runs (11 atoms, 3 bands): from 3 s (20 irreducible k-points) to 3 s (104 irreducible k-points) on 4 vCPUs (AMD EPYC), summing to 9 s.", "Together these used 22 vCPU-minutes."]}}